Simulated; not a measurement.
{"formula": "KBi2CuS4", "space_group": "Cmc2_1", "property": "point defect", "of": {"defect": "S vacancy", "site": ["S", "4a", 0, 0.4289, 0.0065]}, "method": {"name": "r²SCAN supercell at one k-point, searched from several starting structures in PBEsol, corrected for its size, and set against HSE06's band edges", "program": "VASP 6.6.1, with our DFT code for the band edges and the permittivity, and pydefect 0.10.1 for the correction", "known_error": "Seven anion vacancies' levels were 0.6 eV from measured ones on average; formation energies were 0.5 eV off for Schottky and Frenkel pairs, nearly all in halides, and a like calculation of neutral oxygen vacancies was 0.8 eV off."}, "notes": ["The remaining notes are on the crystal's structure and ground state.", "The ground state's two gaps alone don't show whether spin–orbit coupling has inverted the bands.", "r²SCAN puts Cu's and Ag's filled d levels too high, so such a compound's gap is typically 0.6 to 1.1 eV too narrow, and can close.", "With spin–orbit coupling a gap in r²SCAN is usually too narrow, unless the bands are inverted, so it needn't be nearer the real one than the gap without."], "caution": "Some of these results are doubtful; see the notes after them.", "values": {"host_band_gap_eV": 1.5, "stable_charges": [2, 0], "further_charges_may_be_stable": true, "transition_levels": [{"charges": "+2/0", "above_valence_band_eV": 1.09, "below_conduction_band_eV": 0.41}], "formation_energy_with_fermi_level_at_valence_band_top_eV": {"+2": -0.53, "+1": 0.64, "0": 1.66, "-1": 3.26, "-2": 4.95}, "formation_energy_with_fermi_level_in_mid_gap_eV": 0.97, "growth_for_these_energies": {"favours_the_defect": "most", "chemical_potentials_from_elements_at_0_K_eV": {"S": -0.68}, "in_equilibrium_with": ["elemental Cu", "solid BiCuS₂ from the Materials Project", "solid KBiS₂ from the Materials Project", "solid K₂Bi₈S₁₃ (structure by analogy)"]}, "opposite_growth": {"chemical_potentials_from_elements_at_0_K_eV": {"S": -0.62}, "in_equilibrium_with": ["solid BiCuS₂ from the Materials Project", "solid KBiS₂ from the Materials Project", "solid K₂Bi₈S₁₃ (structure by analogy)", "solid Cu₃S₂ (structure by analogy)"], "adds_to_formation_energy_eV": 0.07}, "capture_of_a_carrier": {"charge_before": 0, "captures": "hole", "zero_phonon_line_eV": 1.02, "relaxation_energy_eV": 0.49, "mean_phonon_energy_meV": 10, "huang_rhys_factor": 47.1, "classical_barrier_to_nonradiative_capture_eV": 0.14, "emission_peak_if_radiative_eV": 0.53, "emission_width_at_300_K_eV": 0.38}}, "structure": {"cell": {"a": 4.022, "b": 13.821, "c": 14.33}, "sites": [["K", "4a", 0, 0.1112, 0], ["Bi", "4a", 0, 0.3493, 0.2098], ["Bi", "4a", 0, 0.3817, 0.827], ["Cu", "4a", 0, 0.1486, 0.5262], ["S", "4a", 0, 0.0158, 0.78], ["S", "4a", 0, 0.2546, 0.373], ["S", "4a", 0, 0.2671, 0.6431], ["S", "4a", 0, 0.4289, 0.0065]], "relaxed_in": "r²SCAN", "starting_structure": "a measured one from the Crystallography Open Database"}, "ground_state": {"method": "r²SCAN", "program": "our DFT code", "energy_above_hull_meV_per_atom": 1, "magnetic_order": "none"}, "notes_on_the_results": {"notes": ["Charges from +2 to −2 were calculated, in a supercell of 80 atoms whose images lie 12.2 Å apart. There, at one mean-value k-point, away from Γ, VASP relaxed 15 defect structures with PBEsol, and then, with r²SCAN, the best at each charge that the defect held. A relaxation stops, often at its first step in the second functional, once it is predicted to gain under 4 meV more in the first or 8 meV in the second, and that gain is counted. One that runs out of steps may have up to 50 meV left. The size correction (after Kumagai and Oba) uses a static permittivity of 30 to over 200 by axis. Of three sites it is on the one that is lowest at a charge of +2, by 0.20 and 0.28 eV in PBEsol. Its other charges were started only there, and on another site its levels may differ. Of the four sites that S has, only three were calculated.", "Aligned by the mean electrostatic potential, HSE06's valence-band top lies 0.61 eV below r²SCAN's, and its conduction-band bottom 0.01 eV above r²SCAN's, whose gap is 0.87 eV with the supercell's settings. These values leave out spin–orbit coupling, which narrows the ground state's gap by 0.58 eV. Unless it is said below, a deep level stays put while those edges move, so its depth changes by that edge's shift.", "The level (+2/0) takes more than one electron at once, but there the charge +1 lies 0.07 eV higher, so near that a negative U isn't shown. No negative state was found to be stable in the gap (though the crossing (0/−1) lies only 0.10 eV inside the conduction band).", "At a charge of +2, its 2 nearest Cu (at first 2.30 Å away) move about 0.75 Å outwards, and its nearest Bi (at first 2.65 Å away) moves about 0.35 Å outwards. At a charge of 0, its 2 nearest Cu (at first 2.30 Å away) move by 0.2 to 0.5 Å outwards, and its nearest Bi (at first 2.65 Å away) moves about 0.6 Å inwards.", "At a charge of −2 it or the atoms near it can rearrange, but the best such structure that was found misses being stable by 0.29 eV where it comes nearest: its 2 nearest Cu (at first 2.30 Å away) move about 0.05 Å outwards, and its nearest Bi (at first 2.65 Å away) moves about 0.55 Å inwards.", "At a charge of 0 the defect can capture a hole from the valence-band top, which frees 1.02 eV. The atoms then move, by 9.5 amu^½ Å in mass-weighted distance, and give 0.49 eV to phonons, so the emission peaks at 0.53 eV. Of that relaxation, 0.11 eV is the correction for the cell's size, mostly for the ions' polarisation beyond it. The motion and its forces are only those within the cell. By the forces that set off that motion, the phonons' mean energy is 10 meV, and so the Huang–Rhys factor is 47. That makes the band 0.17 eV wide at half its height in the cold, and 0.38 eV at 300 K. The two states' parabolas cross 0.14 eV up, which is the classical barrier to capture without light. Any error in HSE06's gap passes into these energies. This capture is at the level (+1/0), 1.02 eV above the valence-band top and 0.48 eV below the conduction-band bottom. That isn't among the levels above, since the state at a charge of +1 misses being stable by 0.07 eV where it comes nearest. In that state, with one unpaired electron and 59% of the atoms' spin on one Bi, its 2 nearest Cu (at first 2.30 Å away) move about 0.65 Å outwards, and its nearest Bi (at first 2.65 Å away) moves about 0.25 Å inwards. Stiff modes rule the phonons' mean energy, so the Huang–Rhys factor is a lower bound. In our tests in GaN, this method's emission peaks were 0.15 to 0.9 eV too low.", "A separate search, for the crystal's doping limits, found this defect lower, with a formation energy at the valence-band top of 4.21 eV at a charge of −2 and 5.53 eV at −3, though perhaps on another site. So a stable charge or a level may be missing or wrong here.", "With the Fermi level less than 0.26 eV above the valence-band top its energy is below zero, so it would form until it had pushed the Fermi level back.", "At a charge of −1, where it isn't stable, the last carriers may be the band's own, which only so small a cell holds near the defect."]}, "run_times": {"this_property": ["Our DFT code, r²SCAN single point (16 atoms, 24 k-points): 19 s on 4 vCPUs (AMD EPYC).", "Our DFT code, HSE06 single point (16 atoms, 40 k-points): 87 s on 32 vCPUs (AMD EPYC).", "Our DFT code, r²SCAN single point with band energies (16 atoms, 54 k-points, bands at 4 k-points): 24 s on 4 vCPUs (AMD EPYC).", "Our DFT code, r²SCAN DFPT Γ-point phonons, permittivity and Born charges with their ground state (16 atoms, 80 k-points, 363-point k-mesh for the density and further k-points of its own for the field's response): 12 s on one H100 GPU.", "Our DFT code, r²SCAN DFPT Γ-point phonons with their ground state (16 atoms, 240 k-points): 2.5 min on 16 vCPUs (AMD EPYC).", "pydefect, finite-size charge corrections, 23 runs: 3 to 5 s each on 4 vCPUs (AMD EPYC), summing to 81 s.", "Its runs, timed or not, include those on the perfect crystal, and any on an element, but not those behind its hull of competing phases."]}}